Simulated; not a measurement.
{"formula": "Ca8As5Cl", "space_group": "I-4", "property": "spin–orbit splittings at the band edges", "method": {"name": "r²SCAN with spin–orbit coupling", "program": "dft", "known_error": "In our tests on 11 semiconductors with no atom heavier than tellurium, r²SCAN's split-off energies were typically 5% under the measured ones (in Carrier and Wei, arXiv:cond-mat/0403409), while its gaps are usually too narrow, and its spin splittings have had only one test against measurement (Sakano et al., arXiv:1205.3005)."}, "notes": ["The bands, and so the gap, were made self-consistent with spin–orbit coupling, with no atom moved.", "The remaining notes are on the crystal's structure and ground state.", "The gap in r²SCAN+rVV10 is typically 20 to 30% too narrow, by our tests."], "caution": "Some of these results are doubtful; see the notes after them.", "structure": {"cell": {"a": 8.877, "c": 8.912}, "sites": [["Ca", "8g", 0.0695, 0.1732, 0.304], ["Ca", "8g", 0.0733, 0.3118, 0.9294], ["As", "2a", 0, 0, 0], ["As", "8g", 0.1327, 0.2496, 0.6174], ["Cl", "2c", 0, 0.5, 0.25]], "relaxed_in": "r²SCAN+rVV10", "starting_structure": "a calculated one from the Alexandria database"}, "values": {"r²SCAN_gap_without_the_coupling_eV": 1.78, "r²SCAN_gap_with_the_coupling_eV": 1.71, "valence_top_at": "Γ", "conduction_bottom_at": "Γ", "valence_spin_splitting_meV": 0, "valence_spin_splitting_coefficient_α_eV_Å": "under 0.05", "conduction_spin_splitting_meV": 0, "conduction_spin_splitting_coefficient_α_eV_Å": "under 0.05"}, "ground_state": {"method": "r²SCAN+rVV10", "program": "dft", "energy_above_hull_meV_per_atom": 0, "magnetic_order": "none"}, "notes_on_the_results": {"notes": ["Without the coupling, the valence edge at Γ has three levels within 307 meV. With it, the second pair of levels there lies 101 meV lower than the first, and the third 410 meV lower. The closest fit to one threefold level has a split-off energy of 206 meV. That doesn't count as a value, since levels so far apart may be unrelated, and fit by chance.", "Without the coupling, the conduction edge isn't a threefold level that lies clear of the other bands, so it gets no split-off energy.", "Spins at the valence edge: the band's two branches lie within 1 meV of each other. Near Γ they have no splitting that is linear in k, or one with a coefficient under 0.05 eV Å. The fit gives about 0.009, which is too small to be resolved here.", "Spins at the conduction edge: the band's two branches lie within 1 meV of each other. Near Γ they have no splitting that is linear in k, or one with a coefficient under 0.05 eV Å."]}, "run_times": {"this_property": ["r²SCAN single point, 2 runs (14 atoms): 7 s (3×3×3 k-mesh) and 11 s (108 k-points) on 4 vCPUs (AMD EPYC).", "r²SCAN single point with band energies (14 atoms, 3×3×3 k-mesh, bands at 44 k-points): 13 s on 16 vCPUs (Intel Xeon).", "r²SCAN single point with band energies (14 atoms, 3×3×3 k-mesh, bands at 3 k-points): 8 s on 4 vCPUs (AMD EPYC).", "r²SCAN+SOC single point with band energies (14 atoms, 3×3×3 k-mesh, with a search for the band edges over many further k-points): 63 s on 16 vCPUs (Intel Xeon).", "Together these used 22 vCPU-minutes."]}}